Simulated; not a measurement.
{"formula": "V5O9", "space_group": "P-1", "property": "magnetocrystalline anisotropy and orbital moments", "method": {"name": "r²SCAN with spin–orbit coupling, by second variation with a local stand-in for r²SCAN's exchange–correlation kernel in the spins' response", "program": "dft", "known_error": "On 20 ferromagnetic metals in our tests, given their measured structures and orders, it had the measured easy direction for 15 and the anisotropy constant within a factor of two for 10, but another order can reverse its sign."}, "notes": ["The finest k-mesh has 1,280 points, with 158 empty bands and a smearing of 0.1 eV.", "An element's sites are numbered as they come in the structure.", "The remaining notes are on the crystal's structure and ground state.", "r²SCAN+U can choose the wrong magnetic order, or give one to a crystal that really has none."], "caution": "The crystal's structure or ground state is in some doubt; see the notes after the results.", "structure": {"cell": {"a": 5.5, "b": 6.962, "c": 8.404, "alpha": 70.55, "beta": 74.75, "gamma": 71.83}, "sites": [["V", "1a", 0, 0, 0], ["V", "1c", 0, 0.5, 0], ["V", "2i", 0.2659, 0.1833, 0.5754], ["V", "2i", 0.2782, 0.6776, 0.5833], ["V", "2i", 0.3599, 0.6634, 0.1963], ["V", "2i", 0.3593, 0.145, 0.2124], ["O", "2i", 0.0282, 0.688, 0.756], ["O", "2i", 0.0636, 0.7021, 0.4194], ["O", "2i", 0.0907, 0.696, 0.0788], ["O", "2i", 0.2526, 0.9631, 0.136], ["O", "2i", 0.2873, 0.996, 0.7943], ["O", "2i", 0.3113, 0.9643, 0.4647], ["O", "2i", 0.3719, 0.3498, 0.9772], ["O", "2i", 0.4086, 0.3488, 0.3269], ["O", "2i", 0.4189, 0.3678, 0.633]], "relaxed_in": "r²SCAN+U (U = 1 eV on V)", "starting_structure": "a measured one from the Crystallography Open Database"}, "values": {"anisotropy_constant_MJ_per_m3": null}, "ground_state": {"method": "r²SCAN+U", "program": "dft", "energy_above_hull_meV_per_atom": 1, "magnetic_order": "ferromagnetic"}, "notes_on_the_results": {"notes": ["None of the figures below is given as a value, since it is an oxide or a halide that comes out as a metal, which is often false and then spoils the anisotropy.", "Spin–orbit coupling is added to the collinear state by second variation. In r²SCAN the spin moments within atomic spheres are V1 1.18, V2 1.40, V3 0.87, V4 0.94, V5 1.08, V6 1.35, O1 −0.10, O2 −0.08, O3 −0.07, O4 −0.09, O5 −0.07, O7 −0.09 μB. This calculation leaves out the U, so its moments and gap differ from the ground state's. The net spin moment gives μ₀M = 0.58 T.", "The easiest direction comes out as [−0.83 1 −0.45]. Spins along [1 0.73 0.14] cost 0.0128 meV per magnetic atom more, and along [1 −0.10 −0.98], the hardest, 0.0349. The barrier between the first two is K = 0.072 MJ/m³, to within about 0.002 from the k-points and their smearing.", "Orbital moments within atomic spheres, in second variation, with the spins along [−0.83 1 −0.45] and then along [1 0.73 0.14], and positive where parallel to the atom's spin: V1 −0.032 and −0.029; V2 −0.030 and −0.038; V3 −0.023 and −0.023; V4 −0.018 and −0.023; V5 −0.023 and −0.025; V6 −0.029 and −0.031 μB.", "The remaining notes are on the crystal's structure and ground state.", "The crystal comes out as a metal with its U, which suits insulators: a U favours moments, and an order of charges or orbitals that would open a gap can be missed."]}, "run_times": {"this_property": ["r²SCAN single point with force-theorem magnetic anisotropy, 2 runs (28 atoms, 160 k-points, spin-polarised): 5.0 min and 21 min (1,280-point k-mesh for the non-self-consistent bands) on 16 vCPUs (AMD EPYC).", "pymatgen, Ewald sums of magnetic dipoles: 1 s on 4 vCPUs (Intel Xeon).", "Together these used 7.1 vCPU-hours."]}}